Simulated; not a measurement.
{"formula": "AgAlTe2", "space_group": "I-42d", "property": "phonon-limited carrier mobility", "of": {"carriers": "holes"}, "method": {"name": "Iterated Boltzmann equation with all phonons and electron–phonon matrix elements in PBEsol at the structure given, dipoles and quadrupoles included, on bands that our own script fitted to HSE06's, with spin–orbit coupling in the bands but not in the permittivities", "program": "ABINIT 10.8.3, and our DFT code for HSE06's bands", "known_error": "It leaves out defects, dopants and two-phonon scattering, and in our tests on ten mobilities it gave 0.7 to 3.2 times the measured value, and typically 1.7 times."}, "notes": ["The conductivity mass is the harmonic mean over three axes.", "Values without an axis are means over directions.", "The acoustic phonons' share is that of the resistivity's mean over directions, on the coarser mesh of wavevectors.", "The remaining notes are on the crystal's structure and ground state.", "r²SCAN+rVV10 puts Cu's and Ag's filled d levels too high, so such a compound's gap is typically 0.6 to 1.1 eV too narrow, and can close.", "With spin–orbit coupling a gap in r²SCAN+rVV10 is usually too narrow, so it needn't be nearer the real one than the gap without."], "structure": {"cell": {"a": 6.346, "c": 12.017}, "sites": [["Ag", "4a", 0, 0, 0], ["Al", "4b", 0, 0, 0.5], ["Te", "8d", 0.2708, 0.25, 0.125]], "relaxed_in": "r²SCAN+rVV10", "starting_structure": "a measured one from the Crystallography Open Database"}, "values": {"drift_mobility_300K_cm2_per_V_s": 240, "drift_mobility_by_axis_300K_cm2_per_V_s": {"a": 190, "c": 330}, "weighted_mobility_300K_cm2_per_V_s": 87, "diffusion_coefficient_300K_cm2_per_s": 6.2, "momentum_relaxation_time_300K_fs": 69, "acoustic_branches_share_of_resistance_to_nearest_5_percent": 5, "conductivity_mass_300K_in_electron_masses": 0.52, "conductivity_mass_by_axis_300K_in_electron_masses": {"a": 0.65, "c": 0.37}, "density_of_states_mass_of_all_valleys_300K_in_electron_masses": 0.52, "effective_density_of_states_300K_1e19_per_cm3": 0.93, "modelled_seebeck_coefficient_at_1e18_per_cm3_300K_microvolt_per_K": 370, "modelled_highest_power_factor_300K_microwatt_per_cm_K2": 11, "electronic_permittivity": 7.6, "static_permittivity": 9.4, "highest_phonon_energy_meV": 41}, "ground_state": {"method": "r²SCAN+rVV10", "program": "our DFT code", "energy_above_hull_meV_per_atom": 0, "magnetic_order": "none"}, "notes_on_the_results": {"notes": ["The holes lie in one valley at Γ.", "The permittivities are PBEsol's, with its gap widened by 0.98 eV, as much as HSE06 widens it between PBEsol's edges. 1/ε∞ − 1/ε₀, together with the polar phonons' energy, sets how strongly those of long wavelength scatter. At shorter wavelengths the scattering keeps more of PBEsol's own screening.", "The Seebeck coefficient and the power factor are from a model with these carriers alone, in which the conductivity is a power of the energy, fitted to the Boltzmann equation's solution. The power factor is the highest within the doping that the model covers, at about 10¹⁹ per cm³. The model leaves out scattering by dopants, screening by their carriers, and phonon drag. In our tests on 19 samples of seven crystals, within the doping that it covers, it gave 0.3 to 1.4 times the measured Seebeck coefficients, and typically 0.8 times. It gave 1.2 to 6 times four measured power factors. With a third as many wavevectors the power factor is 14% higher.", "With PBEsol's own bands (conductivity mass 0.48 mₑ) and electronic permittivity (9.3), the mobility would be about 1.6 times as high. With a third as many wavevectors for the carriers, the mobility changes by under 2%. That is for the mean. The coarser mesh gives 190 in the basal plane and 320 along c."]}, "run_times": {"this_property": ["ABINIT, PBEsol search for band valleys with its ground state (8 atoms, bands with spin–orbit coupling): 22 min on 32 vCPUs (Intel Xeon).", "ABINIT, PBEsol DFPT electron–phonon coupling with its ground state and iterative Boltzmann mobilities (8 atoms, 3×3×3 q-mesh, k-meshes up to 28×28×28 near the band edge, bands with spin–orbit coupling): 89 min on 60 vCPUs (Intel Xeon)."]}}